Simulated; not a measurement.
{"formula": "MgZn3Al2", "space_group": "C2/c", "property": "orbital make-up of the electronic states", "method": {"name": "r²SCAN, with Löwdin's projections of the states", "program": "our DFT code", "known_error": "In our tests on 61 crystals, our DFT code and VASP agreed within 0.05 eV on a centre and 1 point on a share nine times in ten, but another choice of orbitals often changes a share by 10 to 60% of itself, and typically moves a centre by 0.1 eV, or by 0.3 for an early metal's d and 0.7 for a metal's p."}, "notes": ["Our DFT code projects the states on free atoms' orbitals, made orthogonal by Löwdin's method, and our own script averages over energy, so counts and shares are approximate.", "A shell's centre is the mean energy of the middle 80% of its filled states, over all its element's atoms, and its marks are the means around their 10% and 90% points. Its count includes its share of the bonds, so a formally empty shell has one too.", "In our tests against measurement (in arXiv:1505.05245 and arXiv:2007.11150), r²SCAN put the d states of Zn and Cd 1.6 to 3.2 eV too high.", "Energies are from the Fermi level, and states are counted down to −17 eV. A shell may have gaps between its marks, so its centre is a mean and needn't be a level. Weight in a distant band can pull a mark far out, and the centre too.", "Densities of states are of both spins, and are converged to about 5%, except beside narrow peaks and in dips. Those at the Fermi level are averaged over about 0.1 eV, so beside a steep edge they take in its tail."], "caution": "Some of these results are doubtful; see the notes after them.", "values": {"filled_shells": {"Zn 3d": {"electrons_per_atom": 10.0, "centre_eV": -7.79, "lower_mark_eV": -8.2, "upper_mark_eV": -7.4}, "Al 3p": {"electrons_per_atom": 3.1, "centre_eV": -3.91, "lower_mark_eV": -8.1, "upper_mark_eV": -0.8}}, "states_at_the_fermi_level_per_eV_per_atom": 0.29, "mean_states_per_eV_per_atom_in_ranges_from_the_fermi_level": {"−1.5 to 0 eV": 0.32, "−0.3 to 0 eV": 0.32, "0 to 0.3 eV": 0.3, "0 to 1.5 eV": 0.32}, "shares_at_the_fermi_level_percent": {"Al 3p": 39, "Zn 3d": 2, "the rest": 59}, "states_at_the_fermi_level_per_eV_per_atom_of_its_element": {"Zn 3d": 0.011, "Al 3p": 0.35}}, "structure": {"cell": {"a": 4.903, "b": 8.572, "c": 9.326, "beta": 100.05}, "sites": [["Mg", "4e", 0, 0.5723, 0.25], ["Zn", "4e", 0, 0.9081, 0.25], ["Zn", "8f", 0.2373, 0.0857, 0.4972], ["Al", "4c", 0.25, 0.25, 0], ["Al", "4e", 0, 0.2432, 0.25]], "relaxed_in": "r²SCAN", "starting_structure": "a calculated one from the Alexandria database"}, "ground_state": {"method": "r²SCAN", "program": "our DFT code", "energy_above_hull_meV_per_atom": 117, "magnetic_order": "none"}, "notes_on_the_results": {"notes": ["Within 1.5 eV of the Fermi level the density of states, per eV and atom and averaged over about 0.1 eV, is highest (0.36) at the upper end of that range. Within 1.5 eV of the Fermi level it is lowest (0.28) at +0.30 eV.", "The rest of the states lies in shells that aren't named, such as most elements' outer s, or in no orbital, as between the atoms. At the Fermi level it is so large that the named shells are a poor description. Most metals' empty p shells aren't projected on, so their neighbours' counts and shares take in part of that weight."]}, "run_times": {"this_property": ["Our DFT code, r²SCAN single point with density of states (12 atoms, 324 k-points, 1,792-point k-mesh for the density of states): 28 s on 16 vCPUs (AMD EPYC)."]}}